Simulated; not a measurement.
{"formula": "Ti3TaGa2C2", "space_group": "P3m1", "property": "plasma frequency and Fermi velocity", "method": {"name": "r²SCAN", "program": "The DFT code and BoltzTraP2 26.3.1", "known_error": "In our tests on 28 metals, its plasma frequencies missed the measured ones by 13% in the median and were mostly too high, most of all in the magnets Fe and FeSn, at 1.7 and 2.6 times the measured."}, "notes": ["BoltzTraP2 interpolated the bands from 552 irreducible k-points. The sums over the Fermi surface are at 300 K, without spin–orbit coupling. The plasma frequency is Drude's, unscreened. All electrons are taken to have one mean free path λ, which isn't calculated. Correlations that make electrons heavier are left out."], "values": {"plasma_frequency_eV": 3.19, "rms_fermi_velocity_1e5_m_per_s": 3.7, "resistivity_times_mean_free_path_1e-16_ohm_m2": 20.5, "lowest_plasma_frequency_eV": 2.62, "highest_plasma_frequency_eV": 3.44, "resistivity_times_mean_free_path_along_best_axis_1e-16_ohm_m2": 18.0, "resistivity_times_mean_free_path_along_worst_axis_1e-16_ohm_m2": 28.4}, "structure": {"cell": {"a": 3.07, "c": 13.438}, "sites": [["Ti", "1a", 0, 0, 0], ["Ti", "1a", 0, 0, 0.3256], ["Ti", "1b", "1/3", "2/3", 0.4962], ["Ta", "1b", "1/3", "2/3", 0.8216], ["Ga", "1a", 0, 0, 0.6569], ["Ga", "1b", "1/3", "2/3", 0.1631], ["C", "1c", "2/3", "1/3", 0.4107], ["C", "1c", "2/3", "1/3", 0.9158]], "relaxed_in": "r²SCAN", "starting_structure": "a calculated one from the Open Quantum Materials Database"}, "ground_state": {"method": "r²SCAN", "program": "dft", "energy_above_hull_meV_per_atom": 8, "magnetic_order": "none"}, "notes_on_the_results": {"notes": ["The plasma frequency is 3.44 eV in the ab plane and 2.62 along c, with a root mean square of 3.19. On their own k-mesh, these sums have 0.39 states per eV and atom at the Fermi level.", "The resistivity times λ is 18.0 × 10⁻¹⁶ Ω m² in the ab plane and 28.4 along c, with a harmonic mean of 20.5.", "The remaining notes are on the crystal's structure and ground state.", "The crystal lies 8 meV per atom above another structure of this formula, one from our own calculations in space group Pmc2_1."]}, "run_times": {"this_property": ["r²SCAN single point with band energies, 2 runs (8 atoms, 441 k-points): 18 s (bands at 100 k-points) and 23 s (bands at 181 k-points) on 4 vCPUs (AMD EPYC).", "r²SCAN single point with band energies, 3 runs (8 atoms, 441 k-points): from 12 s (bands at 320 k-points) to 17 s (bands at 552 k-points) on 16 vCPUs (AMD EPYC), summing to 43 s.", "BoltzTraP2, band interpolation and Boltzmann transport, 3 runs (8 atoms): from 3 s (6 bands, 100 irreducible k-points) to 4 s (5 bands, 552 irreducible k-points) on 4 vCPUs (AMD EPYC), summing to 10 s.", "Together these used 15 vCPU-minutes."]}}